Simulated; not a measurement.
{"formula": "MnV2Se4S2", "space_group": "R3m", "property": "relaxed structure and formation energy", "method": {"name": "r²SCAN+rVV10", "program": "dft", "known_error": "On layered crystals in our tests, it missed measured formation enthalpies by 0.08 eV per atom and volumes by 1.9% on average. Its competing phases and elements may have used any of our builds. Put on one zero, their energies agreed within 0.13 meV per atom in nine of ten, but about one magnetic run in fifty ended in another state."}, "notes": ["A learned potential took the relaxation's first steps, and DFT finished it. No distortion of lower symmetry was looked for, except any that an order of spins or orbitals brings, so the crystal may be unstable against one.", "The hull is built from a list of measured and predicted phases of these elements, in the same method. Most of those were relaxed by a learned potential and then loosely by DFT, which in a few left the potential's cell as it was.", "In our tests the cohesive energies of 22 transition metals missed by 0.4 eV per atom on average, and a compound carries its elements' errors in proportion.", "The states at the Fermi level are averaged over about 0.1 eV.", "A label such as V1 counts that element's sites, in the structure's order.", "Our list of phases has no other structure of this formula, so none was compared.", "Without a U, r²SCAN+rVV10 can turn an insulating sulfide or selenide with moments into a metal, as r²SCAN did GaV₄S₈ in our tests, though most such metals had no gap in HSE06 either.", "r²SCAN+rVV10 can give a metal moments that are too large, or that the real one lacks, and can choose the wrong order."], "caution": "Some of these results are doubtful; see the notes after them.", "structure": {"cell": {"a": 3.332, "c": 55.571}, "sites": [["Mn", "3a", 0, 0, 0], ["V", "3a", 0, 0, 0.2239], ["V", "3a", 0, 0, 0.775], ["Se", "3a", 0, 0, 0.08], ["Se", "3a", 0, 0, 0.1369], ["Se", "3a", 0, 0, 0.8621], ["Se", "3a", 0, 0, 0.919], ["S", "3a", 0, 0, 0.3082], ["S", "3a", 0, 0, 0.3585]], "relaxed_in": "r²SCAN+rVV10", "before_relaxation": {"source": "a calculated one from the Alexandria database", "space_group": "P3m1", "cell": {"a": 3.272, "c": 20.575}, "sites": [["Mn", "1a", 0, 0, 0], ["V", "1a", 0, 0, 0.3426], ["V", "1b", "1/3", "2/3", 0.682], ["Se", "1a", 0, 0, 0.6033], ["Se", "1a", 0, 0, 0.7607], ["Se", "1b", "1/3", "2/3", 0.2638], ["Se", "1b", "1/3", "2/3", 0.4213], ["S", "1b", "1/3", "2/3", 0.066], ["S", "1b", "1/3", "2/3", 0.9341]]}}, "values": {"formation_energy_eV_per_atom": -0.753, "energy_above_hull_meV_per_atom": 134, "cohesive_energy_eV_per_atom": 4.12, "band_gap_eV": 0.0, "states_at_fermi_level_per_eV_per_atom": 0.21, "unenhanced_sommerfeld_coefficient_mJ_per_K2_per_mol_of_atoms": 0.5, "density_g_per_cm3": 5.01, "volume_Å3_per_atom": 19.79, "magnetic_order": "ferrimagnetic", "kind_of_order_is_decided_in_this_method": false, "net_moment_μB_per_formula_unit": 3.0, "dimensions_of_bonding": 2, "is_polar": true, "nearest_neighbours_Å": {"Mn–S": 2.38, "V–Se": 2.49}, "neighbours": {"Mn": "6 S at 2.38 Å [MnS₆ trigonal prism]", "V1 and V2": "6 Se at 2.49 Å and 6 V at 3.33 Å [VSe₆ trigonal prism]", "Se1, Se2, Se3 and Se4": "3 V at 2.49 Å", "S1 and S2": "3 Mn at 2.38 Å"}, "shortest_distances_of_other_pairs_Å": {"Mn–Mn": 3.33}, "lowest_mixture_of_other_formulas": [{"formula": "V3S4", "space_group": "C2/m", "share_of_atoms": 0.389, "formation_energy_eV_per_atom": -1.323, "structure_is_from": "the Materials Project"}, {"formula": "MnSe2", "space_group": "P-3m1", "share_of_atoms": 0.333, "formation_energy_eV_per_atom": -0.685, "structure_is_by_analogy": true}, {"formula": "V2Se9", "space_group": "C2/c", "share_of_atoms": 0.253, "formation_energy_eV_per_atom": -0.471, "structure_is_from": "the Materials Project"}, {"formula": "V5Se8", "space_group": "C2/m", "share_of_atoms": 0.025, "formation_energy_eV_per_atom": -0.987, "structure_is_from": "the Materials Project"}], "energy_above_that_mixture_meV_per_atom": 134}, "notes_on_the_results": {"notes": ["The crystal's relaxation began in space group P3m1 with 9 atoms in the primitive cell, and didn't keep that symmetry.", "Through its 6 S, Mn shares edges with 6 Mn. Through its 6 Se, each V shares edges with 6 V.", "The strongest bonds, judged by their lengths, form layers, and the shortest contact between those is Se–S at 3.60 Å.", "The formation energy is relative to antiferromagnetic δ-Mn (lower in r²SCAN+rVV10 than its usual form), bcc V, trigonal Se and orthorhombic S₈.", "The MnSe₂ in the mixture lies 50 meV per atom below a measured form, which is in space group Pa-3 (COD 1010097).", "The magnetic order is undecided, since the lowest states are too close to rank with confidence.", "It has no gap, as the valence and conduction bands overlap, by at least 0.61 eV."]}, "run_times": {"relaxation_and_ground_state": ["The learned potential PET-OMat, first guess at the structure, which DFT may not use (9 atoms): 9 s on 4 vCPUs (AMD EPYC).", "r²SCAN+rVV10 single point, 7 runs (9 atoms, spin-polarised): from 14 s (144 k-points, light settings) to 23 s (288 k-points, light settings) on 4 vCPUs (AMD EPYC), summing to 2.2 min.", "r²SCAN+rVV10 single point, 36 runs (spin-polarised): from 8 s (9 atoms, 288 k-points, light settings) to 53 s (36 atoms, 72 k-points, light settings) on 16 vCPUs (AMD EPYC), summing to 13 min.", "r²SCAN+rVV10 relaxation, 24 runs (spin-polarised): from 19 s (9 atoms, 242 k-points, 5 steps) to 4.4 min (36 atoms, 256 k-points, 3 steps) on 16 vCPUs (AMD EPYC), summing to 37 min.", "r²SCAN+rVV10 single point with band energies, 5 runs (9 atoms, 480 k-points, spin-polarised): from 26 s (bands at 29 k-points) to 70 s (bands at 341 k-points) on 16 vCPUs (AMD EPYC), summing to 3.0 min.", "Together these used 14 vCPU-hours."]}}